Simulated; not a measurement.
{"formula": "Cs2Be2AsP", "space_group": "Cm", "property": "electric field gradients and quadrupole couplings", "method": {"name": "r²SCAN+rVV10", "program": "dft", "known_error": "In our tests on 74 crystals, 83 quadrupole couplings of various elements lay typically 10% from the measured ones, and within 25% four times in five, though small ones can be far off."}, "notes": ["The gradients are for atoms at rest. Vzz is the tensor's principal value of largest size. A coupling is the size of eQVzz/h, for the isotope's tabulated quadrupole moment Q (Stone, IAEA, INDC(NDS)-0833, 2021). A site's number counts its element's sites in the structure's order.", "The remaining notes are on the crystal's structure and ground state.", "The gap in r²SCAN+rVV10 is typically 20 to 30% too narrow, by our tests."], "values": {"sites": {"Cs1": {"Vzz_1e21_V_per_m2": 6.47, "asymmetry": 0.08, "isotope": "133Cs", "quadrupole_coupling_size_MHz": 0.536, "highest_NQR_line_MHz": 0.115}, "Cs2": {"Vzz_1e21_V_per_m2": 6.84, "asymmetry": 0.13, "isotope": "133Cs", "quadrupole_coupling_size_MHz": 0.567, "highest_NQR_line_MHz": 0.121}, "Be1": {"Vzz_1e21_V_per_m2": 0.86, "asymmetry": 0.31, "isotope": "9Be", "quadrupole_coupling_size_MHz": 1.1, "highest_NQR_line_MHz": 0.558}, "Be2": {"Vzz_1e21_V_per_m2": 0.88, "asymmetry": 0.09, "isotope": "9Be", "quadrupole_coupling_size_MHz": 1.12, "highest_NQR_line_MHz": 0.562}, "As": {"Vzz_1e21_V_per_m2": 4.11, "asymmetry": 0.77, "Vzz_axis": "at 88° to its shortest bond (to Be)", "isotope": "75As", "quadrupole_coupling_size_MHz": 30.9, "highest_NQR_line_MHz": 16.9}, "P": {"Vzz_1e21_V_per_m2": 1.96, "asymmetry": 0.45}}}, "structure": {"cell": {"a": 13.84, "b": 3.807, "c": 6.566, "beta": 106.97}, "sites": [["Cs", "2a", 0, 0, 0], ["Cs", "2a", 0.1801, 0, 0.6217], ["Be", "2a", 0.3004, 0, 0.2234], ["Be", "2a", 0.869, 0, 0.3783], ["As", "2a", 0.4442, 0, 0.4969], ["P", "2a", 0.7335, 0, 0.1187]], "relaxed_in": "r²SCAN+rVV10", "starting_structure": "a calculated one from the Open Quantum Materials Database"}, "ground_state": {"method": "r²SCAN+rVV10", "program": "dft", "energy_above_hull_meV_per_atom": 1, "magnetic_order": "none"}, "notes_on_the_results": {"notes": ["By Löwdin's projections, As's p orbital along the axis of Vzz holds 1.29 electrons, and the two across it 1.21 each on average. These counts move charge from anions to cations, so they compare only between sites with like neighbours, and to about 0.03 electron. In our tests an imbalance of under 0.2 electron followed the gradient poorly."]}, "run_times": {"this_property": ["r²SCAN+rVV10 single point with electric field gradients (6 atoms, 240 k-points): 30 s on 4 vCPUs (Intel Xeon).", "r²SCAN+rVV10 single point (6 atoms, 240 k-points): 20 s on 4 vCPUs (Intel Xeon).", "Together these used 3.3 vCPU-minutes."]}}